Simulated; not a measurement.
{"formula": "Ba2PtInO6", "space_group": "Fm-3m", "property": "electric field gradients and quadrupole couplings", "method": {"name": "r²SCAN", "program": "dft", "known_error": "In our tests on 74 crystals, none a known magnet or with a U, 83 quadrupole couplings lay typically 10% from the measured ones, but small ones can be far off, and in four salts with nearly degenerate d orbitals Fe's Mössbauer splittings were mostly 1.6 to 3 times too large."}, "notes": ["The gradients are for atoms at rest. Vzz is the tensor's principal value of largest size. A coupling is the size of eQVzz/h, for the isotope's tabulated quadrupole moment Q (Stone, IAEA, INDC(NDS)-0833, 2021).", "Spin–orbit coupling is left out, which can move the gradients at and beside Pt and In. In our tests it moved some heavy elements' by next to nothing, and Bi's in Bi₂Se₃ by over half.", "The gradients are those of the magnetic state, whose order, uneven filling of the orbitals or slight distortion can give a site a gradient or an asymmetry that the structure's symmetry forbids. Where it makes a site's atoms differ, the largest is given. An NQR line leaves out the hyperfine field of that order, which would split it.", "The remaining notes are on the crystal's structure and ground state.", "Without a U, r²SCAN can turn an insulating oxide or halide with moments into a metal.", "The magnetic orders were compared without spin–orbit coupling, which is strong on Pt, and can change which is lowest.", "r²SCAN can give a metal moments that are too large, or that the real one lacks, and can choose the wrong order."], "caution": "The crystal's structure or ground state is in some doubt; see the notes after the results.", "values": {"sites": {"Ba": {"Vzz_1e21_V_per_m2": 0.0}, "Pt": {"Vzz_1e21_V_per_m2": 0.0}, "In": {"Vzz_1e21_V_per_m2": 0.0}, "O": {"Vzz_1e21_V_per_m2": 14.3, "asymmetry": 0.0, "Vzz_axis": "along ⟨100⟩ (along its bonds to In and Pt)", "isotope": "17O", "quadrupole_coupling_size_MHz": 8.84, "highest_NQR_line_MHz": 2.65}}}, "structure": {"cell": {"a": 8.239}, "sites": [["Ba", "8c", 0.25, 0.25, 0.25], ["Pt", "4a", 0, 0, 0], ["In", "4b", 0.5, 0.5, 0.5], ["O", "24e", 0.2414, 0, 0]], "relaxed_in": "r²SCAN", "starting_structure": "a calculated one from the Alexandria database"}, "ground_state": {"method": "r²SCAN", "program": "dft", "energy_above_hull_meV_per_atom": 8, "magnetic_order": "ferromagnetic"}, "notes_on_the_results": {"notes": ["Among the atoms of O, Vzz lies along 3 different directions.", "By Löwdin's projections, O's p orbital along the axis of Vzz holds 1.44 electrons, and the two across it 1.76 each on average. These counts move charge from anions to cations, so they compare only between sites with like neighbours, and to about 0.03 electron. In our tests such counts followed large changes of a gradient, but not always those of about 10%.", "The remaining notes are on the crystal's structure and ground state.", "The Pt ions lie on a symmetry axis and, by a rough count from the net moment, may have their d level partly filled. Uniform strains that split it led to no clearly lower state, but no run started from a Jahn–Teller distortion that alternates from ion to ion. So r²SCAN could have missed a gap that needs such a distortion, or an order of the orbitals or charges.", "Spin–orbit coupling takes the ground state's largest spin moment from 0.32 to 0.12 μB."]}, "run_times": {"this_property": ["r²SCAN single point with electric field gradients, 2 runs (10 atoms, spin-polarised): 11 s (11×11×11 k-mesh) and 26 s (14×14×14 k-mesh) on 16 vCPUs (AMD EPYC).", "r²SCAN single point (10 atoms, 1,024 k-points, spin-polarised): 28 s on 4 vCPUs (AMD EPYC).", "Together these used 12 vCPU-minutes."]}}